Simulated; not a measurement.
{"series": "Crystals in Pm-3m with 1 Ru and 1 X in the primitive cell (further candidates)", "what_changes": "the element X, and at times its site or the structure's type", "about": "These values are gathered from the members' own records, and the series may have further members that aren't given here. A pair of members is compared in the methods that have both. The methods disagree on it if two put it in opposite orders, each by more than any stated margin, and it's otherwise too close to tell if one is within that margin. Signs are counted likewise. A percentage is null where the mean size is within the margin. Agreement between methods doesn't show that they're right.", "quantities": [{"quantity": "the mean ρλ at 295 K, in 1e-16 Ω m²", "methods_and_checks": ["Plane-wave PAW DFT in our DFT code, on perfect crystals, each at its functional's own 0 K lattice."], "members": [{"member": "ScRu (space group Pm-3m)", "note": "In HSE06 the program warned of a possible lower state, with a gap or unpaired spins, though true metals can get that warning too. A search of the primitive cell found none.", "r²SCAN": 6.52, "PBEsol": 6.14, "RPBE": 6.45, "r²SCAN with spin–orbit coupling": 6.62, "LAK": 6.71, "TASK": 6.56, "HSE06": 7.26}, {"member": "RuGa (space group Pm-3m)", "note": "In HSE06 the program warned of a possible lower state, with a gap or unpaired spins, though true metals can get that warning too. A search of the primitive cell found one 1.7 meV an atom lower, with moments of up to 0.18 µB. All other HSE06 values here are of the higher state. In HSE06 the lower one's mean ρλ is 6.49e-16 Ω m², or 1.05 times the higher one's. Hybrids tend to overstate metals' magnetism, and no finer mesh was tried, so the real crystal may have no such state.", "r²SCAN": 5.83, "PBEsol": 5.69, "RPBE": 5.9, "r²SCAN with spin–orbit coupling": 5.93, "LAK": 5.86, "TASK": 5.85, "HSE06": 6.19, "r²SCAN in VASP": 5.82}, {"member": "LuRu (space group Pm-3m)", "note": "In HSE06 the program warned of a possible lower state, with a gap or unpaired spins, though true metals can get that warning too. A search of the primitive cell found none.", "r²SCAN": 7.02, "PBEsol": 6.54, "RPBE": 6.93, "r²SCAN with spin–orbit coupling": 7.02, "LAK": 7.31, "TASK": 7.04, "HSE06": 7.69}], "agreement": {"margin": 0.05, "all methods": {"on_each_member's_sign": {"agree": 3, "disagree": 0}, "on_each_pair's_order": {"agree": 3, "disagree": 0}}, "PBEsol against r²SCAN": {"on_each_member's_sign": {"agree": 3, "disagree": 0}, "on_each_pair's_order": {"agree": 3, "disagree": 0}, "mean_difference": -0.333, "mean_absolute_difference_as_percent_of_the_mean_size": 5.2, "mean_absolute_difference_in_changes_between_members_as_percent_of_their_mean_size": 28.6}, "RPBE against r²SCAN": {"on_each_member's_sign": {"agree": 3, "disagree": 0}, "on_each_pair's_order": {"agree": 3, "disagree": 0}, "mean_difference": -0.03, "mean_absolute_difference_as_percent_of_the_mean_size": 1.2, "mean_absolute_difference_in_changes_between_members_as_percent_of_their_mean_size": 13.4}, "r²SCAN with spin–orbit coupling against r²SCAN": {"on_each_member's_sign": {"agree": 3, "disagree": 0}, "on_each_pair's_order": {"agree": 3, "disagree": 0}, "mean_difference": 0.0667, "mean_absolute_difference_as_percent_of_the_mean_size": 1.0, "mean_absolute_difference_in_changes_between_members_as_percent_of_their_mean_size": 8.4}, "LAK against r²SCAN": {"on_each_member's_sign": {"agree": 3, "disagree": 0}, "on_each_pair's_order": {"agree": 3, "disagree": 0}, "mean_difference": 0.17, "mean_absolute_difference_as_percent_of_the_mean_size": 2.6, "mean_absolute_difference_in_changes_between_members_as_percent_of_their_mean_size": 21.8}, "TASK against r²SCAN": {"on_each_member's_sign": {"agree": 3, "disagree": 0}, "on_each_pair's_order": {"agree": 3, "disagree": 0}, "mean_difference": 0.0267, "mean_absolute_difference_as_percent_of_the_mean_size": 0.4, "mean_absolute_difference_in_changes_between_members_as_percent_of_their_mean_size": 1.7}, "HSE06 against r²SCAN": {"on_each_member's_sign": {"agree": 3, "disagree": 0}, "on_each_pair's_order": {"agree": 3, "disagree": 0}, "mean_difference": 0.59, "mean_absolute_difference_as_percent_of_the_mean_size": 9.1, "mean_absolute_difference_in_changes_between_members_as_percent_of_their_mean_size": 31.9}}}, {"quantity": "the bulk's mean phonon-limited resistivity at 295 K, in µΩ cm", "methods_and_checks": ["Plane-wave PAW DFT in our DFT code, on perfect crystals, each at its functional's own 0 K lattice. The linearised Boltzmann equation was solved with harmonic phonons and their couplings from density-functional perturbation theory. It leaves out thermal expansion, anharmonicity, defects, and scattering by other electrons or by spins. A mean resistivity is that of the mean conductivity. A mean free path is the Fermi surface's ρλ over the resistivity, unless it's weighted by the current. This method missed its lab check. At room temperature the main method differed from the measured phonon-limited resistivities of 10 compounds by a factor of 1.6 on average (7 too low). Studies of one compound can differ by 70%. It differed from 16 less certain values, most of which include defects' resistance, by a factor of 1.9 on average (15 too low)."], "members": [{"member": "ScRu (space group Pm-3m)", "r²SCAN": 6.7, "PBEsol": 8.11, "RPBE": 8.56, "r²SCAN with spin–orbit coupling": 7.09}, {"member": "RuGa (space group Pm-3m)", "r²SCAN": 10.3, "PBEsol": 10.8, "RPBE": 13.2, "r²SCAN with spin–orbit coupling": 10.6}, {"member": "LuRu (space group Pm-3m)", "r²SCAN": 6.94, "PBEsol": 9.14, "RPBE": 9.64, "r²SCAN with spin–orbit coupling": 7.59}], "agreement": {"margin": 0.05, "all methods": {"on_each_member's_sign": {"agree": 3, "disagree": 0}, "on_each_pair's_order": {"agree": 3, "disagree": 0}}, "PBEsol against r²SCAN": {"on_each_member's_sign": {"agree": 3, "disagree": 0}, "on_each_pair's_order": {"agree": 3, "disagree": 0}, "mean_difference": 1.37, "mean_absolute_difference_as_percent_of_the_mean_size": 17.2, "mean_absolute_difference_in_changes_between_members_as_percent_of_their_mean_size": 47.2}, "RPBE against r²SCAN": {"on_each_member's_sign": {"agree": 3, "disagree": 0}, "on_each_pair's_order": {"agree": 3, "disagree": 0}, "mean_difference": 2.49, "mean_absolute_difference_as_percent_of_the_mean_size": 31.2, "mean_absolute_difference_in_changes_between_members_as_percent_of_their_mean_size": 28.9}, "r²SCAN with spin–orbit coupling against r²SCAN": {"on_each_member's_sign": {"agree": 3, "disagree": 0}, "on_each_pair's_order": {"agree": 3, "disagree": 0}, "mean_difference": 0.447, "mean_absolute_difference_as_percent_of_the_mean_size": 5.6, "mean_absolute_difference_in_changes_between_members_as_percent_of_their_mean_size": 9.7}}}, {"quantity": "the mean resistivity of a 10 nm square line with diffuse walls at 295 K, in µΩ cm", "methods_and_checks": ["Plane-wave PAW DFT in our DFT code, on perfect crystals, each at its functional's own 0 K lattice. Each film or square line is a flawless single crystal at 295 K, with the bulk's bands, and with walls that are assumed to scatter every electron diffusely. Grain boundaries, liners, surface states and confinement are left out, so the narrowest widths only show that model's limit. It's solved in the relaxation-time approximation, in which each state takes the transport time of the nearest patch of the Fermi surface in the bulk's full Boltzmann solution for scattering by phonons. A mean is over 192 evenly spread orientations, as for long grains in series. This model passed its lab check on elemental metals' films. With diffuse faces the main method differed from 16 measured rises in resistivity of thin single-crystal films, of 6 elemental metals and nearly all from one laboratory, by 39% on average (12 too low), where our limit for passing is 50%, and gave about half of the one magnet's. It differed from 12 less certain values by a factor of 1.5 on average. An earlier study of this model missed a stricter limit on more films. Lines are unchecked. No compound has a firm check."], "members": [{"member": "ScRu (space group Pm-3m)", "r²SCAN": 13.8, "PBEsol": 14.8, "RPBE": 15.6, "r²SCAN with spin–orbit coupling": 14.2}, {"member": "RuGa (space group Pm-3m)", "r²SCAN": 15.9, "PBEsol": 16.3, "RPBE": 18.9, "r²SCAN with spin–orbit coupling": 16.3}, {"member": "LuRu (space group Pm-3m)", "r²SCAN": 14.5, "PBEsol": 16.2, "RPBE": 17.1, "r²SCAN with spin–orbit coupling": 15.1}], "agreement": {"margin": 0.2, "all methods": {"on_each_member's_sign": {"agree": 3, "disagree": 0}, "on_each_pair's_order": {"agree": 2, "disagree": 0, "too_close_to_tell": 1}}, "PBEsol against r²SCAN": {"on_each_member's_sign": {"agree": 3, "disagree": 0}, "on_each_pair's_order": {"agree": 2, "disagree": 0, "too_close_to_tell": 1}, "mean_difference": 1.03, "mean_absolute_difference_as_percent_of_the_mean_size": 7.0, "mean_absolute_difference_in_changes_between_members_as_percent_of_their_mean_size": 61.9}, "RPBE against r²SCAN": {"on_each_member's_sign": {"agree": 3, "disagree": 0}, "on_each_pair's_order": {"agree": 3, "disagree": 0}, "mean_difference": 2.47, "mean_absolute_difference_as_percent_of_the_mean_size": 16.7, "mean_absolute_difference_in_changes_between_members_as_percent_of_their_mean_size": 57.1}, "r²SCAN with spin–orbit coupling against r²SCAN": {"on_each_member's_sign": {"agree": 3, "disagree": 0}, "on_each_pair's_order": {"agree": 3, "disagree": 0}, "mean_difference": 0.467, "mean_absolute_difference_as_percent_of_the_mean_size": 3.2, "mean_absolute_difference_in_changes_between_members_as_percent_of_their_mean_size": 9.5}}}]}